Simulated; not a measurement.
{"formula": "YVO4", "space_group": "I4_1/amd", "property": "the gap in a hybrid made for molecules, with unscreened exchange at long range", "method": {"name": "a long-range corrected hybrid, starting from the crystal as relaxed in r²SCAN", "program": "dft", "settings": {"hybrid": "LC-wPBE"}, "run_in": "LC-ωPBE", "as_run": ["The DFT code calculated the crystal as relaxed in r²SCAN, with no atom moved, in LC-ωPBE, which has no exact exchange at short range and 100% at long range, on PBE."], "in_general": "CAM-B3LYP (Yanai et al., 2004) and LC-ωPBE (Vydrov and Scuseria, 2006) lack a crystal's screening. Spin–orbit coupling and zero-point motion are left out. Allowing for those, in our tests CAM-B3LYP's gaps were 1 to 3 eV too wide in semiconductors and main-group oxides, and LC-ωPBE's 4 to 5, reaching 5 and 7 with partly filled d shells. CAM-B3LYP was within about 1 eV in alkali halides and alkaline-earth fluorides. The DFT code gives the levels and the moments. Our own scripts find the band edges, taking levels between the k-mesh's points from a like hybrid of shorter range."}, "notes": ["The DFT code calculated the crystal as relaxed in r²SCAN, with no atom moved, in LC-ωPBE, which has no exact exchange at short range and 100% at long range, on PBE."], "values": {"band_gap_by_LC-ωPBE_in_eV": 9.96}, "structure": {"origin_choice": 2, "cell": {"a": 7.129, "c": 6.284}, "sites": [["Y", "4a", 0, 0.75, 0.125], ["V", "4b", 0, 0.25, 0.375], ["O", "16h", 0, 0.066, 0.2014]], "relaxed_in": "r²SCAN", "starting_structure": "a measured one from the Crystallography Open Database"}, "notes_on_the_results": {"notes": ["Band gap (LC-ωPBE): 9.96 eV, direct, at Γ. r²SCAN's own gap is 3.34 eV, and direct."]}, "run_times": {"this_calculation": ["LC-ωPBE single point (12 atoms, 32 k-points): 8 s on 16 vCPUs (AMD EPYC).", "The DFT code, double-range-separated hybrid single point with band energies (12 atoms, 32 k-points, bands at 1 k-point): 17 s on 16 vCPUs (Intel Xeon).", "Together these used 6.7 vCPU-minutes."]}}